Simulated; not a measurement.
{"formula": "Ba3GaAs3", "space_group": "Cmce", "property": "Bader charges", "method": {"name": "r²SCAN+rVV10, with Bader's analysis of the density", "program": "our DFT code", "known_error": "In our tests on over 100 crystals, our DFT code's and VASP's mean charges of an element differed by 0.01 e in the median, and by about 0.3 e at most, in perchlorates, where our DFT code's match a calculation with all the electrons."}, "notes": ["Sites are numbered by element in the order of the structure's list, and are given only where an element's atoms differ by 0.05 e or more.", "A Bader charge is not an oxidation state: in a salt it's usually smaller, and in an alloy it also counts how the atoms share the space.", "Our own script averages the atoms' charges, and gives any maximum of the density on a bond between two like atoms of a non-metal or metalloid to those atoms."], "caution": "The crystal's structure or ground state is in some doubt; see the notes after the results.", "values": {"mean_charges_e": {"Ba": 1.32, "Ga": 0.5, "As": -1.49}, "charges_of_unlike_sites_e": {"As1": -1.35, "As2": -1.56}, "mean_basin_volumes_Å3": {"Ba": 29.8, "Ga": 15.6, "As": 40.6}}, "structure": {"cell": {"a": 19.939, "b": 6.829, "c": 13.324}, "sites": [["Ba", "8f", 0, 0.1783, 0.1494], ["Ba", "16g", 0.1748, 0.1925, 0.8708], ["Ga", "8d", 0.4153, 0, 0], ["As", "8f", 0, 0.2002, 0.4022], ["As", "16g", 0.1577, 0.1953, 0.6185]], "relaxed_in": "r²SCAN+rVV10", "starting_structure": "a calculated one from the Alexandria database"}, "ground_state": {"method": "r²SCAN+rVV10", "program": "our DFT code", "energy_above_hull_meV_per_atom": 0, "magnetic_order": "none"}, "notes_on_the_results": {"notes": ["The remaining notes are on the crystal's structure and ground state.", "At its size, the gap in r²SCAN+rVV10 is typically 20 to 40% too narrow, by our tests, and can be under half the real one."]}, "run_times": {"this_property": ["Our DFT code, r²SCAN+rVV10 single point with Bader charges (28 atoms, 48 k-points): 78 s on 16 vCPUs (Intel Xeon)."]}}